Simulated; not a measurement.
{"formula": "Pd3PtSb", "space_group": "C2/m", "property": "orbital make-up of the electronic states", "method": {"name": "r²SCAN, with Löwdin's projections of the states", "program": "our DFT code", "known_error": "In our tests on 61 crystals, our DFT code and VASP agreed within 0.05 eV on a centre and 1 point on a share nine times in ten, but another choice of orbitals often changes a share by 10 to 60% of itself, and typically moves a centre by 0.1 eV, or by 0.3 for an early metal's d and 0.7 for a metal's p."}, "notes": ["Our DFT code projects the states on free atoms' orbitals, made orthogonal by Löwdin's method, and our own script averages over energy, so counts and shares are approximate.", "A shell's centre is the mean energy of the middle 80% of its filled states, over all its element's atoms, and its marks are the means around their 10% and 90% points. Its count includes its share of the bonds, so a formally empty shell has one too.", "Energies are from the Fermi level, and states are counted down to −12 eV, or −17 for Sb 5s and Sb 5p. A shell may have gaps between its marks, so its centre is a mean and needn't be a level. Weight in a distant band can pull a mark far out, and the centre too.", "Densities of states are of both spins, and are converged to about 5%, except beside narrow peaks and in dips. Those at the Fermi level are averaged over about 0.1 eV, so beside a steep edge they take in its tail.", "The rest of the states lies in shells that aren't named, such as most elements' outer s, or in no orbital, as between the atoms. Most metals' empty p shells aren't projected on, so their neighbours' counts and shares take in part of that weight.", "These states are calculated without spin–orbit coupling, which would split Pt 5d and Sb 5p."], "structure": {"cell": {"a": 9.288, "b": 4.155, "c": 8.676, "beta": 101.38}, "sites": [["Pd", "4i", 0.1462, 0, 0.0246], ["Pd", "4i", 0.2856, 0, 0.7545], ["Pd", "4i", 0.3428, 0, 0.4525], ["Pt", "4i", 0.0339, 0, 0.3509], ["Sb", "4i", 0.4229, 0, 0.1791]], "relaxed_in": "r²SCAN", "starting_structure": "a calculated one from the Alexandria database"}, "values": {"filled_shells": {"Pd 4d": {"electrons_per_atom": 9.4, "centre_eV": -2.74, "lower_mark_eV": -4.9, "upper_mark_eV": -0.9}, "Pt 5d": {"electrons_per_atom": 9.1, "centre_eV": -3.08, "lower_mark_eV": -5.2, "upper_mark_eV": -0.8}, "Sb 5s": {"electrons_per_atom": 1.5, "centre_eV": -10.33, "lower_mark_eV": -11.6, "upper_mark_eV": -2.7}, "Sb 5p": {"electrons_per_atom": 3.1, "centre_eV": -4.78, "lower_mark_eV": -6.6, "upper_mark_eV": -1.2}}, "states_at_the_fermi_level_per_eV_per_atom": 0.47, "mean_states_per_eV_per_atom_in_ranges_from_the_fermi_level": {"−1.5 to 0 eV": 1.21, "−0.3 to 0 eV": 0.49, "0 to 0.3 eV": 0.42, "0 to 1.5 eV": 0.38}, "shares_at_the_fermi_level_percent": {"Pd 4d": 45, "Pt 5d": 19, "Sb 5p": 16, "Sb 5s": 4, "the rest": 15}, "states_at_the_fermi_level_per_eV_per_atom_of_its_element": {"Pd 4d": 0.36, "Pt 5d": 0.46, "Sb 5s": 0.087, "Sb 5p": 0.39}}, "ground_state": {"method": "r²SCAN", "program": "our DFT code", "energy_above_hull_meV_per_atom": 56, "magnetic_order": "none"}, "notes_on_the_results": {"notes": ["Within 1.5 eV of the Fermi level the density of states, per eV and atom and averaged over about 0.1 eV, is highest (1.66) at −1.05 eV. Within 1.5 eV of the Fermi level it is lowest (0.28) at the upper end of that range."]}, "run_times": {"this_property": ["Our DFT code, r²SCAN single point with density of states (10 atoms, 324 k-points, 2,312-point k-mesh for the density of states): 49 s on 16 vCPUs (Intel Xeon)."]}}